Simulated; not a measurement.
{"formula": "NaMnAsO4", "space_group": "Pnma", "property": "Bader charges", "method": {"name": "r²SCAN+U (U = 1.7 eV on Mn), with Bader's analysis of the density", "program": "our DFT code", "known_error": "In our tests on over 100 crystals, our DFT code's and VASP's mean charges of an element differed by 0.01 e in the median, and by about 0.3 e at most, in perchlorates, where our DFT code's match a calculation with all the electrons."}, "notes": ["A Bader charge is not an oxidation state: in a salt it's usually smaller, and in an alloy it also counts how the atoms share the space.", "Our own script averages the atoms' charges, and gives any maximum of the density on a bond between two like atoms of a non-metal or metalloid to those atoms.", "The remaining notes are on the crystal's structure and ground state.", "In our tests on oxides of divalent Mn or Ni, the gap in r²SCAN with a U was mostly too narrow, by up to 1.8 eV.", "r²SCAN+U can choose the wrong magnetic order, or give one to a crystal that really has none."], "structure": {"cell": {"a": 10.846, "b": 6.384, "c": 5.165}, "sites": [["Na", "4a", 0, 0, 0], ["Mn", "4c", 0.2189, 0.25, 0.4929], ["As", "4c", 0.3963, 0.25, 0.9417], ["O", "4c", 0.0429, 0.25, 0.6718], ["O", "4c", 0.3902, 0.25, 0.2662], ["O", "8d", 0.1763, 0.5439, 0.2963]], "relaxed_in": "r²SCAN+U (U = 1.7 eV on Mn)", "starting_structure": "a measured one from the Crystallography Open Database"}, "values": {"mean_charges_e": {"Na": 0.88, "Mn": 1.59, "As": 2.78, "O": -1.31}, "mean_basin_volumes_Å3": {"Na": 8.2, "Mn": 10.8, "As": 7.8, "O": 15.7}}, "ground_state": {"method": "r²SCAN+U", "program": "our DFT code", "energy_above_hull_meV_per_atom": 0, "magnetic_order": "antiferromagnetic"}, "run_times": {"this_property": ["Our DFT code, r²SCAN+U single point with Bader charges (28 atoms, 108 k-points, spin-polarised): 64 s on 16 vCPUs (AMD EPYC)."]}}